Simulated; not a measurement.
{"formula": "Pd2Zn2In", "space_group": "P4/mbm", "property": "relaxed structure and formation energy", "method": {"name": "r²SCAN", "program": "dft", "known_error": "On alloys and other crystals with few anions or none in our tests, it missed measured formation enthalpies by 0.05 eV per atom and volumes by 1.5% on average. Its competing phases and elements may have used any of our builds. Put on one zero, their energies agreed within 0.13 meV per atom in nine of ten, but about one magnetic run in fifty ended in another state."}, "notes": ["A learned potential took the relaxation's first steps, and DFT finished it. No distortion of lower symmetry was looked for, except any that an order of spins or orbitals brings, so the crystal may be unstable against one.", "The hull is built from a list of measured and predicted phases of these elements, in the same method. Most of those were relaxed by a learned potential and then loosely by DFT, which in a few left the potential's cell as it was.", "In our tests the cohesive energies of 22 transition metals missed by 0.4 eV per atom on average, and a compound carries its elements' errors in proportion.", "The states at the Fermi level are averaged over about 0.1 eV.", "The formation energy is relative to fcc Pd (ferromagnetic in r²SCAN, unlike the real metal; the moments lower that metal by about 10 meV per Pd atom), hcp Zn and tetragonal In.", "Our list of phases has no other structure of this formula, so none was compared."], "values": {"formation_energy_eV_per_atom": -0.429, "energy_above_hull_meV_per_atom": 95, "cohesive_energy_eV_per_atom": 3.14, "band_gap_eV": 0.0, "states_at_fermi_level_per_eV_per_atom": 0.33, "unenhanced_sommerfeld_coefficient_mJ_per_K2_per_mol_of_atoms": 0.78, "density_g_per_cm3": 9.45, "volume_Å3_per_atom": 16.1, "magnetic_order": "none", "dimensions_of_bonding": 3, "is_polar": false, "nearest_neighbours_Å": {"Pd–Zn": 2.61, "Pd–In": 2.74}, "neighbours": {"Pd": "6 Zn (2 at 2.61 and 4 at 2.63 Å), 2 In at 2.74 Å and 3 Pd (1 at 3.04 and 2 at 3.12 Å)", "Zn": "6 Pd (2 at 2.61 and 4 at 2.63 Å), 3 Zn (1 at 2.93 and 2 at 3.12 Å) and 4 In at 3.17 Å", "In": "4 Pd at 2.74 Å, 2 In at 3.12 Å and 8 Zn at 3.17 Å"}, "lowest_mixture_of_other_formulas": [{"formula": "PdZn", "space_group": "P4/mmm", "share_of_atoms": 0.4, "formation_energy_eV_per_atom": -0.596, "structure_is_from": "the Materials Project"}, {"formula": "Pd2In3", "space_group": "P-3m1", "share_of_atoms": 0.333, "formation_energy_eV_per_atom": -0.556, "structure_is_from": "the Materials Project"}, {"formula": "PdZn3", "space_group": "I4/mmm", "share_of_atoms": 0.267, "formation_energy_eV_per_atom": -0.376, "structure_is_from": "the Materials Project"}], "energy_above_that_mixture_meV_per_atom": 95}, "structure": {"cell": {"a": 7.18, "c": 3.124}, "sites": [["Pd", "4g", 0.1497, 0.6497, 0], ["Zn", "4h", 0.3558, 0.8558, 0.5], ["In", "2a", 0, 0, 0]], "relaxed_in": "r²SCAN", "before_relaxation": {"source": "a calculated one from the Alexandria database", "space_group": "P4/mbm", "cell": {"a": 7.329, "c": 3.093}, "sites": [["Pd", "4g", 0.1481, 0.6481, 0], ["Zn", "4h", 0.3536, 0.8536, 0.5], ["In", "2a", 0, 0, 0]]}}, "notes_on_the_results": {"notes": ["No lower state came from starting with parallel spins."]}, "run_times": {"relaxation_and_ground_state": ["The learned potential PET-MAD, first guess at the structure, which DFT may not use (10 atoms): 13 s on 4 vCPUs (AMD EPYC).", "r²SCAN single point, 5 runs (10 atoms): from 7 s (192 k-points, light settings) to 13 s (550 k-points) on 4 vCPUs (AMD EPYC), summing to 49 s.", "r²SCAN relaxation (10 atoms, 224 k-points, 5 steps): 14 s on 4 vCPUs (AMD EPYC).", "r²SCAN relaxation (10 atoms, 550 k-points, 5 steps): 18 s on 16 vCPUs (Intel Xeon).", "r²SCAN single point with band energies (10 atoms, 256 k-points, bands at 158 k-points): 11 s on 16 vCPUs (AMD EPYC).", "Together these used 13 vCPU-minutes."]}}